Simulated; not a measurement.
{"formula": "BaAgScS3", "space_group": "Pnma", "property": "point defect", "of": {"defect": "Ag vacancy"}, "method": {"name": "DD-RSH-CAM supercell at one k-point, with the atoms held where r²SCAN left them after a search in PBEsol, and corrected for its size", "program": "VASP 6.6.1, with our DFT code for the band gap and the permittivities, and pydefect 0.10.1 for the correction"}, "notes": ["Charges from +1 to −1 were calculated, in a supercell of 72 atoms whose images lie 10.1 Å apart. There, at one mean-value k-point, away from Γ, VASP relaxed six defect structures with PBEsol, and then, with r²SCAN, the best at each charge that the defect held. A relaxation stops, often at its first step in the second functional, once it is predicted to gain under 4 meV more in the first or 8 meV in the second, and that gain is counted. One that runs out of steps may have up to 50 meV left. The size correction (after Kumagai and Oba) uses a static permittivity of 13 to 20 by axis.", "The remaining notes are on the crystal's structure and ground state.", "r²SCAN puts Cu's and Ag's filled d levels too high, so such a compound's gap is typically 0.6 to 1.1 eV too narrow, and can close."], "caution": "Some of these results are doubtful; see the notes after them.", "values": {"host_band_gap_eV": 2.34, "stable_charges": [0, -1], "transition_levels": [{"charges": "0/-1", "above_valence_band_eV": 0.36, "below_conduction_band_eV": 1.98}]}, "structure": {"cell": {"a": 13.721, "b": 4.006, "c": 10.132}, "sites": [["Ag", "4c", 0.0047, 0.25, 0.0959], ["Ba", "4c", 0.2651, 0.25, 0.5464], ["Sc", "4c", 0.4837, 0.25, 0.838], ["S", "4c", 0.1073, 0.25, 0.8612], ["S", "4c", 0.136, 0.25, 0.2666], ["S", "4c", 0.4097, 0.25, 0.0684]], "relaxed_in": "r²SCAN", "starting_structure": "a calculated one from the Open Quantum Materials Database"}, "ground_state": {"method": "r²SCAN", "program": "our DFT code", "energy_above_hull_meV_per_atom": 22, "magnetic_order": "none"}, "notes_on_the_results": {"notes": ["VASP then ran DD-RSH-CAM on two of the defect's structures and on the perfect cell, with the atoms held. Those are the states that were stable in r²SCAN or might become so, and the hybrid hasn't tested any other charge. The valence-band top is the perfect cell's highest level, moved by r²SCAN's step from its k-point to the true top, and the gap of 2.3 eV is DD-RSH-CAM's by our DFT code. DD-RSH-CAM's share of exact exchange falls from 100% at short range to 16% at long range, which is the inverse of the crystal's electronic permittivity, and is half way between at 0.4 Å.", "As the Fermi level rises through the gap, the defect's charge goes from 0 to −1. (0/−1) lies 0.36 eV above the valence-band top and 1.98 eV below the conduction-band bottom. No positive state was found to be stable in the gap.", "Counting from the valence-band top, the study from r²SCAN's energies, in HSE06's gap of 1.9 eV, has (0/−1) at 0.37 eV. That puts (0/−1) 1.51 eV below HSE06's conduction-band bottom. Not all of that study's levels are settled.", "At a charge of −1, its 4 nearest S (at first 2.50 to 2.76 Å away) move by up to 0.1 Å outwards and 0.1 Å inwards, and its 2 nearest Ag (at first 2.79 Å away) move about 0.25 Å inwards. At a charge of 0, with one unpaired electron and 70% of the atoms' spin on six S, its 4 nearest S (at first 2.50 to 2.76 Å away) move about 0.05 Å inwards, and its 2 nearest Ag (at first 2.79 Å away) move about 0.25 Å inwards."], "on_the_method": {"known_error": "This sort of defect wasn't checked systematically, but donors' levels deeper than 0.1 eV were 0.4 eV from measured ones on average, and anion vacancies' 0.2 eV."}}, "run_times": {"this_property": ["Our DFT code, r²SCAN DFPT permittivity and Born charges with their ground state (24 atoms, 48 k-points, further k-points of its own for the field's response): 3.3 min on 16 vCPUs (Intel Xeon).", "Our DFT code, RPA@r²SCAN dielectric matrix at one q-point with its ground state (24 atoms, 2 k-points, 2,323 empty bands, 100 eV screening cutoff): 1.7 min on 16 vCPUs (AMD EPYC).", "Our DFT code, DD-RSH-CAM single point (24 atoms, 32 k-points): 5.9 min on 32 vCPUs (Intel Xeon).", "Our DFT code, r²SCAN single point (24 atoms, 20 k-points): 15 s on 4 vCPUs (Intel Xeon).", "Our DFT code, HSE06 single point (24 atoms, 32 k-points): 2.3 min on 32 vCPUs (Intel Xeon).", "Our DFT code, r²SCAN single point with band energies (24 atoms, 63 k-points, bands at 4 k-points): 12 s on 16 vCPUs (Intel Xeon).", "Our DFT code, r²SCAN DFPT Γ-point phonons, permittivity and Born charges with their ground state (24 atoms, 48 k-points, further k-points of its own for the field's response): 4.8 min on 16 vCPUs (Intel Xeon).", "pydefect, finite-size charge corrections, 11 runs: 2 to 3 s each on 4 vCPUs (AMD EPYC), summing to 25 s.", "Its runs, timed or not, include those on the perfect crystal, and the semilocal search for the defect's structures."]}}